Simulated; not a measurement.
{"formula": "KNaTe", "space_group": "Pnma", "property": "point defect", "of": {"defect": "Nd on Na's site"}, "method": {"name": "HSE06 supercell at one k-point, with the atoms held where r²SCAN+rVV10 left them after a search in PBEsol, and corrected for its size, with the 4f electrons of Nd held in the core, as many as Nd³⁺ has", "program": "VASP 6.6.1, with our DFT code for the band gap and the permittivities, and pydefect 0.10.1 for the correction", "known_error": "This sort of defect wasn't checked systematically, but donors' levels deeper than 0.1 eV were 0.3 eV from measured ones on average, and anion vacancies' 0.5 eV; any level at which the 4f shell of Nd gains or loses an electron is missing, and so is any charge that needs one."}, "notes": ["Charges from +2 to 0 were calculated, in a supercell of 48 atoms whose images lie 12.5 Å apart. There, at one k-point, VASP relaxed ten defect structures with PBEsol, and then, with r²SCAN+rVV10, the best at each charge that the defect held. A relaxation stops, often at its first step in the second functional, once it is predicted to gain under 4 meV more in the first or 8 meV in the second, and that gain is counted. One that runs out of steps may have up to 50 meV left. The size correction (after Kumagai and Oba) uses a static permittivity of 7.4 to 8.1 by axis.", "Each charge's spin was chosen in PBEsol, at a k-point that splits degenerate levels, so a higher one may be the true one. Only the nearest neighbours are listed, so longer bonds may be left out.", "The remaining notes are on the crystal's structure and ground state.", "The gap in r²SCAN+rVV10 is typically 20 to 30% too narrow, by our tests.", "With spin–orbit coupling a gap in r²SCAN+rVV10 is usually too narrow, so it needn't be nearer the real one than the gap without."], "caution": "Some of these results are doubtful; see the notes after them.", "values": {"host_band_gap_eV": 2.89, "stable_charges": [2, 1, 0], "further_charges_may_be_stable": true, "transition_levels": [{"charges": "+2/+1", "above_valence_band_eV": 2.16, "below_conduction_band_eV": 0.73}, {"charges": "+1/0", "above_valence_band_eV": 2.86, "below_conduction_band_eV": 0.03}]}, "structure": {"cell": {"a": 8.491, "b": 5.106, "c": 9.186}, "sites": [["K", "4c", 0.0113, 0.25, 0.1892], ["Na", "4c", 0.1473, 0.25, 0.5747], ["Te", "4c", 0.2767, 0.25, 0.8952]], "relaxed_in": "r²SCAN+rVV10", "starting_structure": "a measured one from the Crystallography Open Database"}, "ground_state": {"method": "r²SCAN+rVV10", "program": "our DFT code", "energy_above_hull_meV_per_atom": 0, "magnetic_order": "none"}, "notes_on_the_results": {"notes": ["VASP then ran HSE06 on three of the defect's structures and on the perfect cell, with the atoms held. Those are the states that were stable in r²SCAN or might become so, and the hybrid hasn't tested any other charge. The valence-band top is the perfect cell's highest level, moved by r²SCAN's step from its k-point to the true top, and the gap of 2.9 eV is HSE06's by our DFT code. These values leave out spin–orbit coupling, which narrows the ground state's gap by 0.20 eV.", "As the Fermi level rises through the gap, the defect's charge goes from +2 to +1, then 0. (+2/+1) lies 2.16 eV above the valence-band top and 0.73 eV below the conduction-band bottom. (+1/0) lies 2.86 eV above the valence-band top and 0.03 eV below the conduction-band bottom. No negative state was found to be stable in the gap.", "Counting from the valence-band top, the study from r²SCAN+rVV10's energies, in the same gap, has (+2/+1) at 2.08 eV; (+1/0) at 2.77 eV.", "At a charge of +2, it has 4 Te at 3.03 Å, where Na had 4 Te at 3.11 to 3.16 Å and 3 K at 3.61 to 3.72 Å. At a charge of +1, with one unpaired electron and 87% of the atoms' spin on one Nd, it has 4 Te at 3.10 to 3.15 Å and 2 K at 3.73 to 3.77 Å, where Na had 4 Te at 3.11 to 3.16 Å and 3 K at 3.61 to 3.72 Å. At a charge of 0, with two unpaired electrons and 71% of the atoms' spin on one Nd, it has 4 Te at 3.10 to 3.40 Å and 3 K at 3.56 to 3.80 Å, where Na had 4 Te at 3.11 to 3.16 Å and 3 K at 3.61 to 3.72 Å, and lies 0.4 Å off the site.", "The 4f electrons of Nd are held in the core, so any band edge, level or trapping that they would bring is left out. No run was made at a negative charge, since the search stops where PBEsol shows no level of the defect's own for more electrons, so such a state isn't ruled out.", "HSE06 often makes so wide a gap too narrow, by a few tenths of an eV or, in the widest, by over 2 eV, so levels may lie further from one edge or both than is given, and one just inside the true gap may be missed.", "The remaining notes are on the crystal's structure and ground state.", "An estimate puts this formula's other structure higher. It rests on a stored DFT result in our DFT code's r²SCAN, shifted by a fit to the scale of our DFT code's r²SCAN+rVV10. Only the shift depends on a structure that a learned potential relaxed."]}, "run_times": {"this_property": ["Our DFT code, r²SCAN single point, 2 runs (12 atoms): 6 s (24 k-points) and 15 s (90 k-points) on 4 vCPUs (Intel Xeon).", "Our DFT code, r²SCAN single point with band energies (12 atoms, 24 k-points, bands at 54 k-points): 7 s on 16 vCPUs (Intel Xeon).", "Our DFT code, r²SCAN single point with band energies, 2 runs (12 atoms, bands at 4 k-points): 9 s (24 k-points) and 12 s (54 k-points) on 4 vCPUs (Intel Xeon).", "Our DFT code, HSE06 single point (12 atoms, 45 k-points): 58 s on 16 vCPUs (Intel Xeon).", "Our DFT code, r²SCAN DFPT Γ-point phonons, permittivity and Born charges with their ground state (12 atoms, 54 k-points, 360-point k-mesh for the field's response in a reduced basis): 7.0 min on 16 vCPUs (Intel Xeon).", "pydefect, finite-size charge corrections, 8 runs: 2 to 3 s each on 4 vCPUs (AMD EPYC), summing to 17 s.", "Its runs, timed or not, include those on the perfect crystal, and the semilocal search for the defect's structures."]}}